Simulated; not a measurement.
{"formula": "Np2AsN2", "space_group": "P-3m1", "property": "magnetic ground state among collinear orders", "method": {"name": "r²SCAN", "program": "dft", "known_error": "On compounds of Ce, Yb and the actinides in our tests, it told rightly whether a magnet has a net moment or is an antiferromagnet in 29 of 41, and gave moments to 30 of 43 that have no magnetic order."}, "notes": ["The moments are spins alone, and a site's is that within a sphere whose radius is about 0.4 of its atom's shortest bond.", "The values with spin–orbit coupling rest on a further run, with no atom moved and the spins started along c. All the others leave it out. A small change in an actinide's spin doesn't show that the coupling matters little.", "The polarisation is averaged over about 0.1 eV.", "A partly filled 5f shell has several states in r²SCAN, and a calculation can end in one that is up to 0.1 eV per atom above the lowest, with another gap and another ranking of the magnetic orders. In our tests, r²SCAN's volumes for metals with moments on uranium, plutonium or americium ran from 6% too small to 15% too large.", "The moments on neptunium are the spins alone, without the orbital moment, which opposes the spin and is usually as large or larger. The real moments on neptunium, and their order, may be quite different, and in many such metals they vanish.", "The fillings of the 5f orbitals in these states weren't compared, so some of the difference between them may not be a coupling of the spins.", "r²SCAN can give a metal moments that are too large, or that the real one lacks, and can choose the wrong order."], "caution": "Some of these results are doubtful; see the notes after them.", "structure": {"cell": {"a": 3.849, "c": 6.747}, "sites": [["Np", "2d", "1/3", "2/3", 0.2924], ["As", "1a", 0, 0, 0], ["N", "2d", "1/3", "2/3", 0.623]], "relaxed_in": "r²SCAN", "starting_structure": "a guess, made by putting other elements into another crystal's structure, and relaxing or resizing it with learned potentials"}, "values": {"magnetic_order": "ferromagnetic", "kind_of_order_is_decided_in_this_method": true, "net_moment_μB_per_formula_unit": 5.0, "magnetisation_T": 0.67, "site_moments_μB": {"Np": 2.41, "As": -0.32, "N": -0.23}, "spin_polarisation_at_fermi_level_percent": 100, "whole_band_gap_of_the_insulating_spin_eV": 1.1, "with_spin_orbit": {"sizes_of_spin_moments_μB": {"Np": 2.24, "As": 0.28, "N": 0.21}, "net_spin_moment_μB_per_formula_unit": 4.75}, "without_it_on_the_same_k_points": {"sizes_of_spin_moments_μB": {"Np": 2.41, "As": 0.32, "N": 0.23}, "net_spin_moment_μB_per_formula_unit": 5.0}, "list_of_orders_from_another_structure_or_filling": [{"order": "parallel spins", "energy_meV_per_magnetic_atom": 0}, {"order": "spins opposed in none of the Np–Np pairs at 3.57 Å, none at 3.59 Å and all at 4.52 Å", "energy_meV_per_magnetic_atom": 73}, {"order": "spins opposed in half of the Np–Np pairs at 3.57 Å, none at 3.59 Å and all at 4.52 Å", "energy_meV_per_magnetic_atom": 116}, {"order": "spins opposed in all of the Np–Np pairs at 3.57 Å, none at 3.59 Å and none at 4.52 Å", "energy_meV_per_magnetic_atom": 150}]}, "ground_state": {"method": "r²SCAN", "program": "dft", "energy_above_hull_meV_per_atom": 0}, "notes_on_the_results": {"notes": ["By their coarse meshes of k-points, the list's energies can be several meV off.", "The runs in the list of orders had another structure, spin state or filling of the orbitals than the ground state, so their energies don't measure the coupling of its spins.", "This is the lowest state found from 21 collinear starts. The list's distances and energies, per Np, are from rougher runs with fewer k-points, on one structure close to the final one. With the two compared states relaxed and with the full k-points, the best other state (spins opposed in 1/4 of the pairs at 3.57 Å, none at 3.59 Å and half at 4.52 Å) lies 42 meV per Np higher. The list leaves out further states, from +157 up.", "Parallel spins gain 136 meV per Np on leaving the crystal's symmetry, under which the electrons share a degenerate level's orbitals equally. That comes from filling some of those orbitals rather than others, together with the distortion, and mostly from the filling if the atoms hardly move.", "Spin–orbit coupling, which the search of orders leaves out, splits an f shell's levels by itself, so the real crystal may gain nothing by distorting.", "A distortion to a lower symmetry strains the crystal by up to 0.6%, which is averaged out in the structure that is given.", "It is a half-metal, with its gap in the minority spin. DFT can miss strong correlation in the 5f bands of neptunium, so the real states at the Fermi level may be quite different."]}}